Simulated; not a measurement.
{"formula": "Y2Zn6Sn3", "space_group": "P-62m", "property": "optical response and colour of a metal", "method": {"name": "r²SCAN", "program": "dft", "known_error": "In our tests on 21 metals, its reflectance near 633 nm missed the measured one by 4 percentage points in the median, but by 19 to 28 in copper, TiN and AuAl₂, and in an earlier test by 38 in VN."}, "notes": ["The spectrum is that of independent particles, without local fields or spin–orbit coupling. The free electrons' damping isn't calculated, but taken as 0.1 eV. The transitions between bands are smeared by 0.1 eV, and their lifetimes, which would smooth peaks and dips, are left out.", "A reflectance is a flat surface's at normal incidence, and the colour is that of its mirror reflection in daylight. They and ε are means over polarisations. The film is free-standing and has that mean ε, and the sunlight is AM1.5G. The sphere is far smaller than the wavelength, and a value for a range is a mean over photon energy. The dip is the lowest clear local minimum from 390 to 750 nm, and its place is only rough.", "The lowest plasmon is taken as the first energy at which ε₁ rises through zero with an ε₂ under 2, or under 5 if that zero is sharp. The strongest peak of energy loss can lie far higher. Over 8 eV ε₁ often grazes zero, so the plasmon can be many eV wide, and another zero could have counted. Its energy hasn't been tested against measurement.", "The remaining notes are on the crystal's structure and ground state.", "r²SCAN puts grey tin, the reference for Sn, about 0.1 eV per atom too far below white tin, the metal (against the real difference in Mehl et al., arXiv:2010.07168). So a metal's formation energy can be about 0.1 eV too high for each Sn atom, as our fit to measured intermetallics also finds, with a wide scatter. That changes its energy above the hull only where elemental Sn is a competing phase."], "values": {"unscreened_plasma_energy_of_free_electrons_eV": 2.58, "least_unscreened_plasma_energy_over_polarisations_eV": 2.47, "polarisation_of_plasmon_and_onset": "along c", "lowest_plasmon_eV": 13.44, "interband_onset_eV": null, "reflectance_percent": {"450 nm": 66, "550 nm": 64, "633 nm": 63, "650 nm": 63}, "permittivity_at_633_nm": {"ε1": 9.0, "ε2": 42}, "dip_in_reflectance": {"wavelength_nm": 410, "reflectance_percent": 61}, "interband_ε2": {"0.5 eV": 4.2, "0.75 eV": 22, "1 eV": 23, "1.25 eV": 29, "1.5 eV": 42, "2 eV": 43, "3 eV": 19, "5 eV": 7.0}, "colour_CIELAB": {"L*": 84, "a*": -1, "b*": -1, "C*": 1}, "sunlight_absorbed_by_an_opaque_piece_percent": 39, "daylight_through_a_10_nm_film_percent": 10, "width_of_hyperbolic_range_eV": 0.0, "absorption_of_a_small_sphere_in_water_um2_per_um3": {"400 to 700 nm": 8.7, "700 to 1350 nm": 2.1}, "mean_interband_ε2_from_800_to_2500_nm": 25}, "structure": {"cell": {"a": 7.893, "c": 4.171}, "sites": [["Y", "2c", "1/3", "2/3", 0], ["Zn", "3f", 0.1823, 0, 0], ["Zn", "3g", 0.7296, 0, 0.5], ["Sn", "3g", 0.3933, 0, 0.5]], "relaxed_in": "r²SCAN", "starting_structure": "a calculated one from the Alexandria database"}, "ground_state": {"method": "r²SCAN", "program": "dft", "energy_above_hull_meV_per_atom": 107, "magnetic_order": "none"}, "notes_on_the_results": {"notes": ["The free electrons' plasma energy is 2.58 eV (2.5 across c and 2.8 along c). The plasmon is given for light polarised along c, where the crystal conducts best. That polarisation's ε₁ first rises through zero at 0.44 eV, but with an ε₂ of 11 that is too damped to count as a plasmon. The lowest zero that is sharp, or has little loss, is the plasmon at 13.44 eV.", "Up to 8 eV, the mean ε₂ of the transitions between bands has a local peak of 45 at 1.8 eV. For light polarised along c, the ε₂ of the transitions between bands is already over 1 at 0.3 eV, the lowest energy that is looked at, so no onset is given. A clear window, in which it stays under 1 just above the plasmon, is looked for only where the plasmon lies under 5 eV.", "At 633 nm, by axis, ε is 15 + 42i across c and −3.3 + 44i along c. Depending on the polarisation, it reflects 61% across c and 67% along c, a contrast of 5 points by the unrounded values.", "The absorption of a small sphere of it in water has no strong, clear peak between 0.5 and 5 eV, but rises to 61 μm² per μm³ by 5 eV. The sphere's plasmon needs ε₁ near −3.5 and a small ε₂.", "From 1.89 eV to 2.25 eV, ε₁ is negative for one polarisation and positive for another. But to count as hyperbolic it has to be larger in size than ε₂ in both, and no such range is 0.05 eV wide. Within that stretch it comes nearest at 2.08 eV, where ε is 8.9 + 47i across c and −6.3 + 36i along c."]}, "run_times": {"this_property": ["r²SCAN single point with independent-particle optics (11 atoms, 396 k-points, 144 bands, k·p interpolation between the k-points): 3.7 min on 4 vCPUs (Intel Xeon)."]}}